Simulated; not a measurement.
{"series": "Displacing an atom X, bonded to 3 A, in crystals AX2 of the 2H structure, with the kick's direction fixed (random direction 5, along [−1 0.04 0.96 0.42], 4° from pointing at a bonded neighbour)", "what_changes": "the crystal", "about": "These values are gathered from the members' own records, and the series may have further members that aren't given here. A pair of members is compared in the methods that have both. The methods disagree on it if two put it in opposite orders, each by more than any stated margin, and it's otherwise too close to tell if one is within that margin. Signs are counted likewise. A percentage is null where the mean size is within the margin. Agreement between methods doesn't show that they're right.", "quantities": [{"quantity": "the threshold displacement energy for any lasting damage, in eV", "methods_and_checks": ["Molecular dynamics in r²SCAN, in VASP, from rest, in cells of about 140 to 200 atoms. The damage may be among any of the crystal's elements, and not only the struck one. In crystals of this sort these thresholds haven't been checked against measurements. In oxides, the same method's least thresholds for O came out 60% and 72% under two measured ones."], "members": [{"member": "S in MoS2", "note": "This is the bulk crystal, in which the next layer stops an atom that would leave a monolayer.", "r²SCAN": 23.7}, {"member": "S in WS2", "note": "This is the bulk crystal, in which the next layer stops an atom that would leave a monolayer.", "r²SCAN": 16.4}, {"member": "Se in WSe2", "note": "The site that is emptied is one of W. This is the bulk crystal, in which the next layer stops an atom that would leave a monolayer.", "r²SCAN": 34.2}]}, {"quantity": "the threshold displacement energy for a vacancy and an interstitial, in eV", "methods_and_checks": ["Molecular dynamics in r²SCAN, in VASP, from rest, in cells of about 140 to 200 atoms. The damage may be among any of the crystal's elements, and not only the struck one. In crystals of this sort these thresholds haven't been checked against measurements. In oxides, the same method's least thresholds for O came out 60% and 72% under two measured ones."], "members": [{"member": "S in MoS2", "note": "This is the bulk crystal, in which the next layer stops an atom that would leave a monolayer.", "r²SCAN": 23.7}, {"member": "S in WS2", "note": "This is the bulk crystal, in which the next layer stops an atom that would leave a monolayer.", "r²SCAN": 16.4}, {"member": "Se in WSe2", "note": "The site that is emptied is one of W. This is the bulk crystal, in which the next layer stops an atom that would leave a monolayer.", "r²SCAN": 34.2}]}, {"quantity": "the energy stored in the relaxed damage that the weakest damaging kick leaves, in eV", "methods_and_checks": ["Single points in VASP, without spin, on the damage that r²SCAN's molecular dynamics left, relaxed in r²SCAN. The members' damage may be of different kinds. These energies haven't been checked against measurements."], "members": [{"member": "S in MoS2", "note": "This is the bulk crystal, in which the next layer stops an atom that would leave a monolayer.", "r²SCAN": 6.05, "PBEsol": 5.59, "RPBE": 5.89, "HSE06": 6.09}, {"member": "S in WS2", "note": "This is the bulk crystal, in which the next layer stops an atom that would leave a monolayer.", "r²SCAN": 6.59, "PBEsol": 6.1, "RPBE": 6.43, "HSE06": 6.65}, {"member": "Se in WSe2", "note": "The site that is emptied is one of W. This is the bulk crystal, in which the next layer stops an atom that would leave a monolayer.", "r²SCAN": 9.05, "PBEsol": 8.7, "RPBE": 9.01, "HSE06": 9.62}], "agreement": {"margin": 0.2, "all methods": {"on_each_member's_sign": {"agree": 3, "disagree": 0}, "on_each_pair's_order": {"agree": 3, "disagree": 0}}, "PBEsol against r²SCAN": {"on_each_member's_sign": {"agree": 3, "disagree": 0}, "on_each_pair's_order": {"agree": 3, "disagree": 0}, "mean_difference": -0.433, "mean_absolute_difference_as_percent_of_the_mean_size": 6.0, "mean_absolute_difference_in_changes_between_members_as_percent_of_their_mean_size": 4.7}, "RPBE against r²SCAN": {"on_each_member's_sign": {"agree": 3, "disagree": 0}, "on_each_pair's_order": {"agree": 3, "disagree": 0}, "mean_difference": -0.12, "mean_absolute_difference_as_percent_of_the_mean_size": 1.7, "mean_absolute_difference_in_changes_between_members_as_percent_of_their_mean_size": 4.0}, "HSE06 against r²SCAN": {"on_each_member's_sign": {"agree": 3, "disagree": 0}, "on_each_pair's_order": {"agree": 3, "disagree": 0}, "mean_difference": 0.223, "mean_absolute_difference_as_percent_of_the_mean_size": 3.1, "mean_absolute_difference_in_changes_between_members_as_percent_of_their_mean_size": 17.7}}}]}